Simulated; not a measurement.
{"formula": "MnRhO4", "space_group": "I4_1md", "property": "magnetocrystalline anisotropy and orbital moments", "method": {"name": "r²SCAN with spin–orbit coupling, by second variation with a local stand-in for r²SCAN's exchange–correlation kernel in the spins' response", "program": "dft", "known_error": "On 20 ferromagnetic metals in our tests, given their measured structures and orders, it had the measured easy direction for 15 and the anisotropy constant within a factor of two for 10, but another order can reverse its sign."}, "notes": ["These values belong to the calculated collinear order, which may well not be the real one, and another order would have others.", "The finest k-mesh has 2,744 points, with 75 empty bands and a smearing of 0.1 eV.", "An element's sites are numbered as they come in the structure.", "The remaining notes are on the crystal's structure and ground state.", "r²SCAN+U can choose the wrong magnetic order, or give one to a crystal that really has none."], "caution": "The crystal's structure or ground state is in some doubt; see the notes after the results.", "values": {"anisotropy_constant_MJ_per_m3": null}, "structure": {"cell": {"a": 6.297, "c": 5.968}, "sites": [["Mn", "4a", 0, 0, 0], ["Rh", "4a", 0, 0, 0.5006], ["O", "8b", 0, 0.196, 0.2401], ["O", "8b", 0, 0.1943, 0.7579]], "relaxed_in": "r²SCAN+U (U = 1.7 eV on Mn)", "starting_structure": "a calculated one from the Alexandria database"}, "ground_state": {"method": "r²SCAN+U", "program": "dft", "energy_above_hull_meV_per_atom": 22, "magnetic_order": "ferrimagnetic"}, "notes_on_the_results": {"notes": ["None of the figures below is given as a value, since it is an oxide or a halide that comes out as a metal, which is often false and then spoils the anisotropy.", "Spin–orbit coupling is added to the collinear state by second variation. In r²SCAN the spin moments within atomic spheres are Mn 2.47, Rh −0.43, O2 −0.13 μB. This calculation leaves out the U, so its moments and gap differ from the ground state's. The net spin moment gives μ₀M = 0.39 T. The magnetic atoms are taken to be those of Mn.", "The easy axis comes out as c. Spins at right angles to it, along a, cost 0.263 meV per magnetic atom more, so K = 0.71 MJ/m³, to within about 0.04 from the k-points and their smearing.", "Orbital moments within atomic spheres, in second variation, with the spins along c and then along a, and positive where parallel to the atom's spin: Mn −0.011 and −0.016; Rh 0.038 and 0.025; O2 0.007 and 0.003 μB.", "The remaining notes are on the crystal's structure and ground state.", "The crystal comes out as a metal with its U, which suits insulators: a U favours moments, and an order of charges or orbitals that would open a gap can be missed.", "The ground state leaves out spin–orbit coupling, which is strong on Rh, and can change or remove the moments, and with them the order and any gap."]}, "run_times": {"this_property": ["r²SCAN single point with force-theorem magnetic anisotropy (12 atoms, 7×7×7 k-mesh, spin-polarised): 1.8 min on 4 vCPUs (AMD EPYC).", "r²SCAN single point with force-theorem magnetic anisotropy (12 atoms, 7×7×7 k-mesh, 14×14×14 k-mesh for the non-self-consistent bands, spin-polarised): 99 s on 16 vCPUs (AMD EPYC).", "pymatgen, Ewald sums of magnetic dipoles: 1 s on 4 vCPUs (AMD EPYC).", "Together these used 33 vCPU-minutes."]}}